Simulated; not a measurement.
{"formula": "BaSi2O5", "space_group": "Pnma", "property": "the electronic and static permittivities, Born charges and optical vibrations at Γ", "method": {"name": "the dielectric response, starting from the crystal as relaxed in BLYP", "program": "our DFT code", "run_in": "BLYP", "as_run": ["Our DFT code calculated the response to a field and the vibrations at Γ by perturbation theory in BLYP, for the relaxed crystal."], "by_quantity": ["birefringence: BLYP, of the electrons alone, at long wavelengths; in size", "refractive index: BLYP, of the electrons alone, at long wavelengths"], "in_general": "Perturbation theory gives the electronic permittivity and, except in most magnets, the Born charges. Where it can't take the ground state's functional, another stands in. Harmonic vibrations give the ions' part. Against measurements, r²SCAN's electronic permittivity was typically 5% off (HSE06's 2%), at worst 31% high or 66% low, and the top frequency 3%. Across 120 crystals, r²SCAN's static permittivity was typically 4% off below 20, and 21% above. Our DFT code gives the electrons' response and force constants. A repeat uses VASP. Our own scripts take slopes where runs give only forces or Berry phases, impose symmetry and sum rules, find the modes, and apply Gonze and Lee's formulas."}, "notes": ["Our DFT code calculated the response to a field and the vibrations at Γ by perturbation theory in BLYP, for the relaxed crystal."], "values": {"electronic_permittivity": 2.65, "static_permittivity": 9.0, "refractive_index": 1.629, "birefringence": 0.027, "lowest_optical_vibration_at_Γ_in_cm⁻¹": 45, "highest_vibration_at_Γ_without_the_longitudinal_shift_in_cm⁻¹": 1112, "highest_vibration_at_Γ_with_the_longitudinal_shift_in_cm⁻¹": 1113}, "structure": {"cell": {"a": 13.825, "b": 7.851, "c": 4.763}, "sites": [["Ba", "4c", 0.045, 0.25, 0.2096], ["Si", "8d", 0.1843, 0.548, 0.6531], ["O", "4c", 0.3362, 0.25, 0.0727], ["O", "8d", 0.0875, 0.0366, 0.7695], ["O", "8d", 0.219, 0.0477, 0.3595]], "relaxed_in": "BLYP", "starting_structure": "a measured one from the Crystallography Open Database"}, "notes_on_the_results": {"notes": ["Electronic permittivity ε∞, with the ions held: 2.69 along a, 2.67 along b and 2.60 along c, with a mean of 2.65. Well below the gap and above the vibrations, the mean gives a refractive index of 1.629, and the birefringence is 0.027.", "Born charges in e, as means over directions: Ba +2.61, Si +3.13, O1 −1.81 (principal values −3.05, −1.34 and −1.06), O2 −1.74 (principal values −2.14, −1.65 and −1.43), O3 −1.79 (principal values −2.85, −1.50 and −1.02).", "Static permittivity, with the ions free and the cell held: 7.17 along a, 10.1 along b and 9.58 along c, with a mean of 8.96. Of the 6.31 that the ions add to the mean, 1.83 comes from the vibration at 91 cm⁻¹ (kinetic energy 49% Ba, 32% O and 20% Si), 1.58 from that at 80 cm⁻¹ (51% Ba, 30% O and 19% Si) and 0.68 from that at 114 cm⁻¹ (58% O, 31% Ba and 10% Si). The polar vibrations' mean frequency, weighted by what each adds and taken over inverse squares, is 106 cm⁻¹.", "Optical vibrations at Γ, without the longitudinal shift, run from 45 to 1112 cm⁻¹, and number 93. The lowest one's kinetic energy is 55% O, 25% Ba and 21% Si, and the highest one's 61% O and 39% Si. With the field that a long polar wave brings, the highest frequency in any direction is 1113 cm⁻¹."]}, "run_times": {"this_calculation": ["Our DFT code, BLYP DFPT Γ-point phonons, permittivity and Born charges with their ground state (32 atoms, 24 k-points, further k-points of its own for the field's response): 4.4 min on 16 vCPUs (Intel Xeon)."]}}